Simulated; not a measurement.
{"formula": "TaNb14Ru", "space_group": "P4/mmm", "property": "Bader charges", "method": {"name": "r²SCAN, with Bader's analysis of the density", "program": "our DFT code", "known_error": "In our tests on over 100 crystals, our DFT code's and VASP's mean charges of an element differed by 0.01 e in the median, and by about 0.3 e at most, in perchlorates, where our DFT code's match a calculation with all the electrons."}, "notes": ["Sites are numbered by element in the order of the structure's list, and are given only where an element's atoms differ by 0.05 e or more.", "A Bader charge is not an oxidation state: in a salt it's usually smaller, and in an alloy it also counts how the atoms share the space.", "Our own script averages the atoms' charges, and gives any maximum of the density on a bond between two like atoms of a non-metal or metalloid to those atoms.", "Electrons between the atoms, as in an electride, count as an atom's unless the density has a maximum there.", "The values leave out spin–orbit coupling."], "values": {"mean_charges_e": {"Ta": -0.18, "Nb": 0.12, "Ru": -1.45}, "charges_of_unlike_sites_e": {"Nb1": 0.0, "Nb2": 0.04, "Nb3": 0.02, "Nb4": 0.1, "Nb5": 0.17}, "mean_basin_volumes_Å3": {"Ta": 19.1, "Nb": 17.3, "Ru": 20.9}}, "structure": {"cell": {"a": 6.569, "c": 6.553}, "sites": [["Ta", "1a", 0, 0, 0], ["Nb", "1b", 0, 0, 0.5], ["Nb", "1d", 0.5, 0.5, 0.5], ["Nb", "2e", 0, 0.5, 0.5], ["Nb", "2f", 0, 0.5, 0], ["Nb", "8r", 0.2536, 0.2536, 0.2468], ["Ru", "1c", 0.5, 0.5, 0]], "relaxed_in": "r²SCAN", "starting_structure": "a calculated one from the Alexandria database"}, "ground_state": {"method": "r²SCAN", "program": "our DFT code", "energy_above_hull_meV_per_atom": 7, "magnetic_order": "none"}, "run_times": {"this_property": ["Our DFT code, r²SCAN single point with Bader charges (16 atoms, 686 k-points): 25 s on 16 vCPUs (AMD EPYC)."]}}